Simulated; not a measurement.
{"material": "amorphous SiO₂/largely crystalline HfO₂ with an oxide layer of 75% Tb and 25% Pr", "family": "dipole layers between amorphous silica and largely crystalline hafnia", "design": {"dopant": "Pr", "codopant": "Tb", "share": 75}, "added_cations_1e14_per_cm2": {"Pr": 1.81, "Tb": 5.44}, "method": "Learned potentials made this structure. NEP89 quenched the two films, and PET-MAD relaxed them, and then, with every mass set to 25 u, melted the middle of the stack at 5000 K, held it at 3200 K for 4.5 ps, cooled it to 1400 K in 9 ps and then to 100 K, and relaxed it. r²SCAN in our DFT code at 500 eV (PAW, Γ point, dipole correction) then relaxed it for up to 12 steps, towards 0.12 eV/Å. Atoms tagged 0 stayed where the potentials put them, and those tagged 2 moved as one body. The undoped stacks' and crystalline oxides' values were calculated beforehand in our DFT code, with the same PAW files. A threshold shift is the vacuum step of a blank, which is the same stack with a layer of HfO₂, less this stack's. The learned potential is poor for open 4f shells, so it melted La in place of Pr, and only the DFT relaxation tells the two apart. There Pr is trivalent, with its 4f electrons held in the core, so their levels are left out of the gap. The learned potential is poor for open 4f shells, so it melted Y in place of Tb, and only the DFT relaxation tells the two apart. There Tb is trivalent, with its 4f electrons held in the core, so their levels are left out of the gap.", "check_against_measurements": "This method missed its check: for six elements, differences between mean shifts were 0.32 V off, where 0.25 was allowed and predicting no change gives 0.44. That supports a large change's direction, and not its size. The other quantities are unchecked. No measured shift was compared for Pr. No measured shift was compared for Tb.", "limits": "There is no silicon channel, gate metal or fixed charge, and the layer was put at the interface by hand. The potentials have no explicit long-range electrostatics. PET-MAD's energies favour large dipoles more than r²SCAN's do, so it probably exaggerates differences between layers. The slab's free faces can set its gap. The melt's height is fixed by an assumed volume for each oxide, which the added thickness mostly repeats.", "note": "This is one small glass. Its step scatters from glass to glass by 0.6 to 1.2 V, depending on the layer, so only the mean of many is a prediction. A state's shares are as our DFT code divides it among the atoms, and another division would give other shares.", "caution": "Some of these results are doubtful; see the notes after them.", "zero_of_the_shifts": "The blank only adds HfO₂ to HfO₂, which should shift nothing, yet its vacuum step lies 0.26 ± 0.05 V from that of the stack with no layer, for an unknown cause. So the zero of these shifts is unsure by about that much, and those from the blank were mostly more negative than the measured ones.", "threshold_shift_of_all_cells_V": {"mean": -0.464, "standard_error": 0.074, "cells": 128, "mean_from_the_stack_with_no_layer": -0.199}, "r2SCAN": {"vacuum_step_hafnia_less_silica_eV": -0.831, "slab_gap_eV": 4.326, "highest_filled_state_shares": {"Si": 0.0, "O": 0.95, "Hf": 0.02, "Pr": 0.01, "Tb": 0.02}, "lowest_empty_state_shares": {"Si": 0.0, "O": 0.39, "Hf": 0.61, "Pr": 0.0, "Tb": 0.0}, "threshold_shift_V": -0.775, "largest_force_left_eV_per_angstrom": 0.446, "dopants": {"Pr": {"effective_coordination_number": 5.68, "oxygen_bond_angstrom": 2.417, "share_of_its_oxygens_on_Si": 0.5, "share_of_its_oxygens_on_Hf": 0.67}, "Tb": {"effective_coordination_number": 5.34, "oxygen_bond_angstrom": 2.261, "share_of_its_oxygens_on_Si": 0.41, "share_of_its_oxygens_on_Hf": 0.66}}, "Si_O_Si_bridges": 42, "oxygens_on_one_Si": 12, "O_O_bonds": 0}, "structure_from_the_learned_potentials": {"cell_angstrom": [10.5, 10.5, 29.0], "elements": "Si Si O O Si O O Si O Si Si Si O O O O Si Si O O O O Si O O O O O Si O Si O O O O O Si O Si O Si O O O O O O O O O Si O Si Si Si Si O Si O O O O O Si Si O O O O O O Si O Hf O Hf O O O O O O O O O Hf O Hf Hf O O O O O O Hf Hf O Hf Hf O O O O O O Hf Hf O Hf Hf Hf O O Hf O Hf O O Hf O Hf O O Hf Hf O Hf O O O O O O Hf O O O O Hf O Hf O O O O O O O O Pr Tb O Tb O O Tb Tb Pr O O Tb O Tb", "tags": "01100001000110100010110101011010010101101011100000010111000111101101010122212111112121121221121211112112222111212221222222221211222111221122111111111111111111111111", "positions_angstrom": [[4.136, 7.156, 6.34], [7.968, 9.918, 12.495], [7.476, 3.206, 11.275], [8.192, 3.64, 8.659], [0.783, 10.255, 5.992], [3.46, 0.611, 9.024], [5.888, 6.121, 8.559], [3.599, 6.674, 11.569], [10.328, 5.417, 7.937], [1.398, 2.364, 6.486], [1.23, 7.497, 5.911], [9.924, 9.513, 14.837], [7.126, 0.811, 12.375], [1.045, 3.868, 6.062], [1.794, 3.78, 9.305], [9.166, 0.664, 8.857], [3.33, 0.616, 7.417], [4.938, 7.411, 8.956], [4.354, 6.326, 12.916], [4.761, 0.127, 6.878], [2.552, 4.548, 14.772], [2.183, 7.008, 16.004], [5.347, 4.935, 7.537], [3.3, 0.39, 11.827], [4.253, 4.158, 8.446], [7.067, 8.867, 13.265], [7.31, 9.97, 7.093], [1.027, 6.634, 10.072], [9.512, 9.504, 9.807], [4.71, 5.647, 6.221], [8.632, 3.725, 10.241], [0.608, 2.029, 7.867], [0.932, 1.259, 5.357], [1.469, 1.418, 10.414], [3.703, 7.352, 7.899], [3.332, 5.268, 10.772], [5.804, 9.42, 7.162], [3.804, 2.689, 10.585], [9.618, 5.619, 12.465], [8.168, 1.87, 6.712], [0.781, 2.513, 9.425], [9.794, 10.191, 6.589], [10.06, 0.303, 15.855], [0.323, 4.744, 13.133], [2.321, 7.656, 11.934], [0.265, 6.257, 5.468], [1.03, 7.616, 7.541], [5.348, 8.243, 6.094], [2.071, 10.156, 7.011], [5.714, 8.797, 8.665], [7.937, 3.423, 7.085], [9.973, 2.847, 10.276], [8.584, 0.428, 7.336], [3.114, 1.206, 10.488], [3.33, 4.012, 9.771], [0.845, 7.727, 11.281], [6.418, 3.913, 6.908], [10.377, 4.962, 6.375], [2.784, 7.264, 5.484], [4.541, 7.473, 10.506], [0.439, 9.257, 10.751], [9.086, 5.147, 10.948], [8.323, 2.641, 13.823], [0.256, 6.779, 8.706], [1.056, 3.93, 14.387], [8.374, 9.558, 10.941], [2.973, 2.084, 6.787], [9.566, 8.031, 9.031], [0.846, 8.879, 5.141], [10.19, 7.144, 12.239], [8.918, 4.305, 6.13], [7.2, 2.382, 12.716], [3.607, 0.316, 23.795], [10.227, 7.314, 22.331], [6.093, 2.065, 22.031], [3.278, 5.54, 19.674], [6.091, 5.564, 22.038], [4.628, 3.89, 19.917], [4.584, 1.946, 18.028], [9.821, 5.543, 18.032], [4.519, 3.938, 16.346], [6.657, 0.359, 16.447], [0.842, 9.062, 22.039], [6.974, 5.279, 18.852], [0.839, 5.565, 22.044], [2.777, 8.93, 15.626], [5.922, 5.765, 15.044], [2.314, 2.065, 23.423], [3.455, 9.141, 19.659], [8.855, 3.813, 23.8], [8.816, 2.07, 21.836], [2.338, 9.314, 17.511], [2.266, 0.268, 19.722], [3.569, 2.071, 21.839], [7.346, 3.703, 16.627], [10.226, 3.814, 22.328], [8.665, 1.887, 19.729], [9.733, 2.168, 18.052], [6.014, 7.214, 18.598], [3.271, 2.077, 19.635], [6.092, 9.063, 22.036], [7.082, 7.45, 16.963], [10.097, 8.955, 18.131], [3.567, 9.062, 21.842], [3.605, 3.814, 23.798], [8.813, 5.563, 21.843], [2.313, 5.563, 23.428], [8.999, 9.017, 19.739], [1.537, 2.437, 13.856], [5.975, 0.495, 18.342], [2.313, 9.063, 23.426], [3.947, 5.873, 15.796], [8.856, 0.317, 23.79], [8.854, 7.314, 23.801], [7.562, 9.062, 23.424], [4.557, 5.893, 17.9], [10.23, 0.314, 22.323], [6.414, 3.813, 23.849], [3.564, 5.563, 21.841], [7.564, 2.065, 23.42], [3.604, 7.313, 23.796], [4.98, 0.315, 22.325], [6.416, 0.316, 23.849], [1.164, 3.812, 23.855], [8.734, 5.728, 19.734], [7.562, 5.563, 23.426], [4.526, 8.01, 15.536], [5.772, 3.804, 17.958], [1.167, 0.315, 23.849], [1.164, 7.316, 23.859], [6.414, 7.315, 23.852], [7.666, 0.006, 19.348], [7.602, 7.542, 19.785], [0.993, 9.147, 14.446], [4.976, 3.814, 22.324], [8.816, 9.06, 21.841], [9.703, 3.816, 20.103], [10.076, 7.235, 20.222], [0.842, 2.066, 22.036], [4.977, 7.312, 22.325], [2.006, 5.257, 18.074], [0.707, 3.801, 18.487], [4.733, 7.226, 20.24], [2.021, 3.786, 20.079], [9.401, 10.175, 13.355], [1.909, 2.268, 18.013], [8.344, 5.678, 13.45], [2.333, 7.433, 19.581], [8.97, 8.337, 15.325], [4.768, 0.391, 20.187], [8.268, 5.742, 15.928], [6.622, 8.885, 15.399], [10.034, 0.35, 20.175], [6.202, 5.269, 13.06], [6.918, 2.364, 18.958], [3.126, 0.233, 14.72], [1.55, 0.411, 13.083], [0.984, 7.232, 17.885], [3.936, 2.418, 14.805], [5.08, 9.088, 18.339], [5.786, 3.051, 13.243], [8.771, 2.18, 15.873], [10.484, 3.813, 15.633], [0.731, 0.357, 18.021]]}, "structure_after_r2SCAN": {"cell_angstrom": [10.5, 10.5, 29.0], "elements": "Si Si O O Si O O Si O Si Si Si O O O O Si Si O O O O Si O O O O O Si O Si O O O O O Si O Si O Si O O O O O O O O O Si O Si Si Si Si O Si O O O O O Si Si O O O O O O Si O Hf O Hf O O O O O O O O O Hf O Hf Hf O O O O O O Hf Hf O Hf Hf O O O O O O Hf Hf O Hf Hf Hf O O Hf O Hf O O Hf O Hf O O Hf Hf O Hf O O O O O O Hf O O O O Hf O Hf O O O O O O O O Pr Tb O Tb O O Tb Tb Pr O O Tb O Tb", "tags": "01100001000110100010110101011010010101101011100000010111000111101101010122212111112121121221121211112112222111212221222222221211222111221122111111111111111111111111", "positions_angstrom": [[4.136, 7.156, 6.34], [7.746, 9.961, 12.074], [7.39, 3.462, 11.143], [8.192, 3.64, 8.659], [0.783, 10.255, 5.992], [3.46, 0.611, 9.024], [5.888, 6.121, 8.559], [3.544, 6.684, 11.55], [10.328, 5.417, 7.937], [1.398, 2.364, 6.486], [1.23, 7.497, 5.911], [9.792, 9.51, 14.296], [6.997, 0.893, 11.808], [1.045, 3.868, 6.062], [1.761, 3.806, 9.274], [9.166, 0.664, 8.857], [3.33, 0.616, 7.417], [4.938, 7.411, 8.956], [4.218, 6.223, 12.921], [4.761, 0.127, 6.878], [2.519, 4.656, 14.344], [2.06, 7.103, 15.406], [5.347, 4.935, 7.537], [3.257, 0.461, 11.835], [4.253, 4.158, 8.446], [6.785, 8.959, 12.81], [7.31, 9.97, 7.093], [1.091, 6.732, 10.039], [9.49, 9.498, 9.675], [4.71, 5.647, 6.221], [8.649, 3.817, 10.18], [0.608, 2.029, 7.867], [0.932, 1.259, 5.357], [1.464, 1.456, 10.392], [3.703, 7.352, 7.899], [3.288, 5.292, 10.735], [5.804, 9.42, 7.162], [3.781, 2.723, 10.56], [9.587, 5.779, 12.193], [8.168, 1.87, 6.712], [0.75, 2.541, 9.418], [9.794, 10.191, 6.589], [10.008, 0.319, 15.264], [0.287, 4.93, 12.843], [2.328, 7.734, 11.888], [0.265, 6.257, 5.468], [1.03, 7.616, 7.541], [5.348, 8.243, 6.094], [2.071, 10.156, 7.011], [5.714, 8.797, 8.665], [7.937, 3.423, 7.085], [9.945, 2.862, 10.292], [8.584, 0.428, 7.336], [3.12, 1.23, 10.474], [3.296, 4.033, 9.742], [0.86, 7.867, 11.213], [6.418, 3.913, 6.908], [10.377, 4.962, 6.375], [2.784, 7.264, 5.484], [4.573, 7.427, 10.523], [0.41, 9.367, 10.625], [9.156, 5.29, 10.674], [8.351, 2.507, 13.408], [0.256, 6.779, 8.706], [1.013, 4.11, 14.064], [8.205, 9.433, 10.609], [2.973, 2.084, 6.787], [9.571, 8.006, 8.95], [0.846, 8.879, 5.141], [10.104, 7.316, 12.047], [8.918, 4.305, 6.13], [7.123, 2.382, 12.407], [3.593, 0.462, 23.124], [10.212, 7.459, 21.66], [6.079, 2.21, 21.36], [3.239, 5.645, 19.016], [6.076, 5.709, 21.367], [4.64, 4.018, 19.245], [4.555, 2.119, 17.275], [9.802, 5.726, 17.445], [4.634, 4.212, 15.6], [6.614, 0.496, 15.81], [0.827, 9.208, 21.368], [6.998, 5.433, 18.131], [0.825, 5.71, 21.373], [2.612, 9.031, 15.065], [6.096, 6.272, 14.753], [2.3, 2.21, 22.752], [3.416, 9.261, 18.987], [8.841, 3.958, 23.129], [8.802, 2.215, 21.164], [2.286, 9.337, 16.994], [2.266, 0.438, 19.065], [3.555, 2.217, 21.168], [7.324, 3.866, 15.955], [10.212, 3.96, 21.657], [8.647, 2.021, 19.086], [9.7, 2.248, 17.402], [6.009, 7.333, 18.052], [3.232, 2.255, 18.939], [6.077, 9.209, 21.365], [7.317, 7.816, 16.675], [10.018, 9.105, 17.486], [3.553, 9.208, 21.171], [3.59, 3.959, 23.126], [8.799, 5.709, 21.172], [2.298, 5.708, 22.757], [8.882, 9.134, 19.06], [1.38, 2.623, 13.513], [5.907, 0.633, 17.731], [2.298, 9.208, 22.755], [3.869, 6.092, 15.185], [8.841, 0.462, 23.119], [8.84, 7.459, 23.13], [7.548, 9.208, 22.753], [4.534, 6.057, 17.299], [10.216, 0.46, 21.652], [6.4, 3.958, 23.178], [3.55, 5.709, 21.17], [7.549, 2.21, 22.749], [3.59, 7.459, 23.125], [4.965, 0.46, 21.654], [6.402, 0.461, 23.178], [1.15, 3.958, 23.184], [8.709, 5.862, 19.124], [7.547, 5.708, 22.755], [4.369, 8.21, 14.951], [5.773, 3.979, 17.264], [1.152, 0.46, 23.178], [1.15, 7.462, 23.188], [6.399, 7.46, 23.181], [7.588, 0.156, 18.738], [7.527, 7.612, 19.357], [0.838, 9.152, 13.829], [4.962, 3.959, 21.653], [8.802, 9.206, 21.17], [9.663, 3.94, 19.414], [10.051, 7.387, 19.54], [0.828, 2.211, 21.365], [4.962, 7.457, 21.654], [1.994, 5.402, 17.42], [0.649, 3.944, 17.659], [4.703, 7.427, 19.607], [2.02, 3.902, 19.372], [9.171, 10.224, 12.901], [1.909, 2.414, 17.282], [8.298, 5.732, 13.128], [2.316, 7.535, 19.028], [8.889, 8.29, 14.732], [4.756, 0.55, 19.5], [8.353, 5.972, 15.556], [6.49, 8.854, 14.942], [9.983, 0.464, 19.502], [6.191, 5.224, 12.916], [6.929, 2.485, 18.203], [2.709, 0.425, 14.498], [1.228, 0.619, 12.764], [0.922, 7.384, 17.376], [3.725, 2.487, 14.423], [5.054, 9.214, 17.665], [5.744, 2.998, 13.055], [8.406, 2.015, 15.487], [10.57, 4.097, 15.387], [0.715, 0.488, 17.385]]}, "notes_on_the_results": {"known_limit": "Where our DFT code holds a lanthanide's 4f shell in the core, it uses pslibrary's PAW files with an added f projector. That projector was set by agreement with VASP, so a repeat in VASP isn't wholly independent. "}, "run_times": ["melt and quench of 2 cells with the learned potential PET-MAD, 64 runs (164 atoms): 2,642 to 5,636 s each on 4 vCPUs (AMD EPYC, Intel Xeon).", "r²SCAN relaxation in our DFT code, 128 runs (164 atoms): 145 to 1,518 s each on 16 vCPUs (AMD EPYC, Intel Xeon).", "HSE06 single point in our DFT code, 4 runs (164 atoms): 459 to 726 s each on 16 vCPUs (AMD EPYC)."]}